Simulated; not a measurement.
{"formula": "CsSO2F", "space_group": "Pnma", "property": "spin–orbit splittings at the band edges", "method": {"name": "r²SCAN with spin–orbit coupling", "program": "dft", "known_error": "In our tests on 11 semiconductors with no atom heavier than tellurium, r²SCAN's split-off energies were typically 5% under the measured ones (in Carrier and Wei, arXiv:cond-mat/0403409), while its gaps are usually too narrow, and its spin splittings have had only one test against measurement (Sakano et al., arXiv:1205.3005)."}, "notes": ["The bands, and so the gap, were made self-consistent with spin–orbit coupling, with no atom moved.", "The crystal has an inversion, which with time reversal keeps every level twofold, so no band's spins are split.", "Coordinates of k are in the reciprocal axes of the conventional cell.", "The remaining notes are on the crystal's structure and ground state.", "The gap in r²SCAN is typically 20 to 30% too narrow, by our tests."], "values": {"r²SCAN_gap_without_the_coupling_eV": 4.98, "r²SCAN_gap_with_the_coupling_eV": 4.98, "valence_top_at": "Γ", "conduction_bottom_at": "near k = (0, 0.25, 0)", "valence_spin_splitting_meV": 0, "valence_spin_splitting_coefficient_α_eV_Å": 0, "conduction_spin_splitting_meV": 0, "conduction_spin_splitting_coefficient_α_eV_Å": 0}, "structure": {"cell": {"a": 7.868, "b": 6.734, "c": 7.96}, "sites": [["Cs", "4c", 0.1414, 0.25, 0.1112], ["S", "4c", 0.0648, 0.25, 0.6323], ["O", "8d", 0.0965, 0.0695, 0.7315], ["F", "4c", 0.2496, 0.25, 0.5076]], "relaxed_in": "r²SCAN", "starting_structure": "a calculated one from the Materials Project"}, "ground_state": {"method": "r²SCAN", "program": "dft", "energy_above_hull_meV_per_atom": 53, "magnetic_order": "none"}, "notes_on_the_results": {"notes": ["Without the coupling, neither edge is a threefold level that lies clear of the other bands, so no split-off energy is given."]}, "run_times": {"this_property": ["r²SCAN+SOC single point with band energies (20 atoms, 24 k-points, with a search for the band edges over many further k-points): 22 s on 16 vCPUs (AMD EPYC)."]}}